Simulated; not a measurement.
{"formula": "InVO4", "space_group": "I4_1/amd", "property": "electric field gradients and quadrupole couplings", "method": {"name": "r²SCAN", "program": "dft", "known_error": "In our tests on 74 crystals, 83 quadrupole couplings of various elements lay typically 10% from the measured ones, and within 25% four times in five, though small ones can be far off."}, "notes": ["The gradients are for atoms at rest. Vzz is the tensor's principal value of largest size. A coupling is the size of eQVzz/h, for the isotope's tabulated quadrupole moment Q (Stone, IAEA, INDC(NDS)-0833, 2021).", "Spin–orbit coupling is left out, which can move the gradients at and beside In. In our tests it moved some heavy elements' by next to nothing, and Bi's in Bi₂Se₃ by over half.", "The remaining notes are on the crystal's structure and ground state.", "In our tests on thirteen oxides of pentavalent V, the gap in r²SCAN was from 13% narrower than the measured one to 30% wider, and more often wider."], "structure": {"origin_choice": 2, "cell": {"a": 6.807, "c": 6.33}, "sites": [["In", "4a", 0, 0.75, 0.125], ["V", "4b", 0, 0.25, 0.375], ["O", "16h", 0, 0.0551, 0.2051]], "relaxed_in": "r²SCAN", "starting_structure": "a calculated one from the Open Quantum Materials Database"}, "values": {"sites": {"In": {"Vzz_1e21_V_per_m2": 12.7, "asymmetry": 0.0, "Vzz_axis": "along c", "isotope": "115In", "quadrupole_coupling_size_MHz": 236, "highest_NQR_line_MHz": 39.4}, "V": {"Vzz_1e21_V_per_m2": -1.2, "asymmetry": 0.0, "isotope": "51V", "quadrupole_coupling_size_MHz": 1.5, "highest_NQR_line_MHz": 0.322}, "O": {"Vzz_1e21_V_per_m2": 4.81, "asymmetry": 0.57, "isotope": "17O", "quadrupole_coupling_size_MHz": 2.98, "highest_NQR_line_MHz": 0.845}}}, "ground_state": {"method": "r²SCAN", "program": "dft", "energy_above_hull_meV_per_atom": 61, "magnetic_order": "none"}, "notes_on_the_results": {"notes": ["By Löwdin's projections, In's p orbital along the axis of Vzz holds 0.37 electrons, and the two across it 0.39 each on average. These counts move charge from anions to cations, so they compare only between sites with like neighbours, and to about 0.03 electron. In our tests an imbalance of under 0.2 electron followed the gradient poorly.", "The remaining notes are on the crystal's structure and ground state.", "The crystal lies 61 meV per atom above another structure of this formula, a measured one (COD 2106117) in space group Cmcm."]}, "run_times": {"this_property": ["r²SCAN single point with electric field gradients (12 atoms, 256 k-points): 9 s on 4 vCPUs (AMD EPYC).", "r²SCAN single point (12 atoms, 256 k-points): 11 s on 4 vCPUs (AMD EPYC).", "Together these used 80 vCPU-seconds."]}}